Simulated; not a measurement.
{"formula": "Cs2PbZr3O8", "space_group": "R3m", "property": "band gap", "method": {"name": "HSE06, without phonons or spin–orbit coupling, but for the values that name the coupling", "program": "dft", "known_error": "In our tests on crystals other than halides to which it gave 4 to 6 eV, HSE06 missed 14 measured band gaps by 0.4 eV on average, nearly always too narrow, and 28 edges of absorption by as much, either way."}, "notes": ["The change that spin–orbit coupling makes to the gap is from HSE06 made self-consistent with it.", "Coordinates of k are in the reciprocal axes of the conventional cell."], "structure": {"cell": {"a": 6.518, "c": 21.734}, "sites": [["Cs", "3a", 0, 0, 0], ["Cs", "3a", 0, 0, 0.3652], ["Pb", "3a", 0, 0, 0.5961], ["Zr", "9b", 0.1697, 0.8303, 0.8312], ["O", "3a", 0, 0, 0.2174], ["O", "3a", 0, 0, 0.7872], ["O", "9b", 0.1468, 0.8532, 0.1177], ["O", "9b", 0.176, 0.824, 0.5508]], "relaxed_in": "r²SCAN", "starting_structure": "a calculated one from the Alexandria database"}, "values": {"band_gap_eV": 4.68, "gap_type": "indirect", "valence_top_at": "zone-boundary point k = (0, 0.5, 1)", "conduction_bottom_at": "zone-boundary point k = (0, 0, 1.5)", "least_direct_gap_eV": 4.71, "least_direct_gap_at": "zone-boundary point k = (0, 0, 1.5)", "band_gap_with_spin_orbit_eV": 4.54, "least_direct_gap_with_spin_orbit_eV": 4.57}, "ground_state": {"method": "r²SCAN", "program": "dft", "energy_above_hull_meV_per_atom": 50, "band_gap_eV": 3.96, "band_gap_with_spin_orbit_eV": 3.8, "magnetic_order": "none"}, "run_times": {"this_property": ["HSE06 single point with band energies, 2 runs (14 atoms): 15 s (16 k-points, bands at 1 k-point) and 36 s (25 k-points, bands at 3 k-points) on 16 vCPUs (Intel Xeon).", "HSE06+SOC single point with band energies (14 atoms, 16 k-points, bands at 1 k-point): 2.2 min on 16 vCPUs (Intel Xeon).", "Together these used 48 vCPU-minutes."]}}